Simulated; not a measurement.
{"formula": "Y3InTe6", "space_group": "Cmc2_1", "property": "refractive index and optical absorption", "method": {"name": "r²SCAN+rVV10 by independent particles, moved to HSE06's gap, without excitons, local fields, phonons or spin–orbit coupling", "program": "dft", "known_error": "In our tests on 54 crystals with direct gaps over 1.2 eV, it missed the refractive index measured below the gap by 3% on average, while Abbe numbers were about a quarter too high, and absorption near the edge was often only half the measured."}, "notes": ["If p, d or f levels of Te form a band edge, spin–orbit coupling mixes them, which can brighten a weak or forbidden transition, though not one that parity forbids, and can shrink the spread between polarisations.", "The onsets share the error of HSE06's gap. In our tests on 150 semiconductors to which it gave 1 to 4 eV, HSE06 missed the measured gap by 0.3 eV on average, and was up to about 1 eV too narrow in ionic ones.", "Coordinates of k are in the reciprocal axes of the conventional cell.", "The remaining notes are on the crystal's structure and ground state.", "Without spin–orbit coupling, a narrow gap in r²SCAN+rVV10 of a compound of Sb, Te, Hg or Tl can be too wide as well as too narrow.", "With spin–orbit coupling a gap in r²SCAN+rVV10 is usually too narrow, so it needn't be nearer the real one than the gap without."], "caution": "Some of these results are doubtful; see the notes after them.", "structure": {"cell": {"a": 12.069, "b": 14.922, "c": 7.32}, "sites": [["Y", "4a", 0, 0.0923, 0], ["Y", "8b", 0.1825, 0.4037, 0.108], ["In", "4a", 0, 0.2935, 0.6355], ["Te", "4a", 0, 0.2769, 0.2596], ["Te", "4a", 0, 0.4655, 0.8019], ["Te", "8b", 0.1641, 0.0391, 0.3008], ["Te", "8b", 0.1759, 0.2262, 0.8424]], "relaxed_in": "r²SCAN+rVV10", "starting_structure": "a calculated one from the Alexandria database"}, "values": {"refractive_index_at_long_wavelengths": 2.99, "electronic_permittivity": 8.95, "refractive_index_at_589_nm": 3.54, "refractive_index_at_589_nm_by_polarisation": {"along a": 3.53, "along b": 3.4, "along c": 3.69}, "birefringence_at_long_wavelengths": 0.121, "birefringence_at_589_nm": 0.293, "abbe_number": null, "onset_of_direct_absorption_at_1_per_μm_eV": 1.71, "onset_above_band_gap_eV": 0.35, "onset_of_direct_absorption_at_10_per_μm_eV": 2.46, "direct_absorption_at_589_nm_per_μm": 5.4, "efficiency_of_an_ideal_solar_cell_0.5_μm_thick_by_direct_absorption_percent": 20.8}, "ground_state": {"method": "r²SCAN+rVV10", "program": "dft", "energy_above_hull_meV_per_atom": 50, "magnetic_order": "none"}, "notes_on_the_results": {"notes": ["Every transition is moved up by 0.37 eV, which makes the least direct gap 1.58 eV, as in HSE06. The band gap in HSE06 is 1.36 eV, and without phonons nothing is absorbed between the two.", "The transition across r²SCAN+rVV10's least direct gap, at the zone-boundary point k = (0, 1, 0), is forbidden or nearly so: its Kane energy 2|p|²/m is under 0.01 eV. The first transition at that point whose mean Kane energy is 1 eV or more lies 0.92 eV higher.", "Some polarisation reaches 1 per μm at 1.68 eV, and at 1.98 eV all of them do, a spread of 0.30 eV. By axis, it is first reached at 1.68 eV along a, 1.76 eV along b and 1.89 eV along c. In between, the strongest absorption falls back to 1.8 per μm, at 1.79 eV.", "Up to 9 eV, the mean ε₂, smoothed by 0.1 eV, has peaks of 11 at 3.3 eV and 12 at 4.4 eV.", "Light of 589 nm lies above the direct gap, so the index there is the real part of a complex one, which we haven't tested and which can change fast with the wavelength. The mean index rises by 0.5540 from 656 to 486 nm, for an Abbe number of 4.6, which doesn't count, since the crystal absorbs at or near those wavelengths.", "Sunlight (AM1.5G) offers 34.3 mA/cm² above the band gap of 1.36 eV, of which a film 500 nm thick on a mirror, with no reflection at its front, absorbs 21.4 by direct transitions. With only the radiative loss of a perfect absorber with that gap, a film's efficiency would be 20.8%.", "Spin–orbit coupling, which is left out, narrows the least direct gap by 0.16 eV, and may move the onsets by as much. The absorption at 589 nm could then be much stronger.", "The remaining notes are on the crystal's structure and ground state.", "The ground state's band edges weren't searched for again with spin–orbit coupling, so its gap with that may be too wide."]}, "run_times": {"this_property": ["HSE06 single point with band energies (20 atoms, 16 k-points, bands at 2 k-points): 39 s on 32 vCPUs (AMD EPYC).", "r²SCAN+rVV10 single point with independent-particle optics (20 atoms, 32 k-points, 16-point k-mesh for the optics, 286 bands, k·p interpolation between the k-points): 3.4 min on 4 vCPUs (AMD EPYC).", "r²SCAN+rVV10 single point with independent-particle optics (20 atoms, 32 k-points, 1 k-point for the optics, 63 empty bands): 85 s on 4 vCPUs (AMD EPYC).", "Together these used 40 vCPU-minutes."]}}